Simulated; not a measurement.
{"material": "amorphous SiO₂/largely crystalline HfO₂ with an oxide layer of 50% Lu and 50% Nb", "family": "dipole layers between amorphous silica and largely crystalline hafnia", "design": {"dopant": "Nb", "codopant": "Lu", "share": 50}, "added_cations_1e14_per_cm2": {"Lu": 3.63, "Nb": 3.63}, "method": "Learned potentials made this structure. NEP89 quenched the two films, and PET-MAD relaxed them, and then, with every mass set to 25 u, melted the middle of the stack at 5000 K, held it at 3200 K for 4.5 ps, cooled it to 1400 K in 9 ps and then to 100 K, and relaxed it. r²SCAN at 500 eV (PAW, Γ point, dipole correction) then relaxed it for up to 12 steps, towards 0.12 eV/Å. Atoms tagged 0 stayed where the potentials put them, and those tagged 2 moved as one body. The undoped stacks' and crystalline oxides' values were calculated beforehand in the DFT code, with the same PAW files. A threshold shift is the vacuum step of a blank, which is the same stack with a layer of HfO₂, less this stack's.", "check_against_measurements": "This method missed its check: for six elements, differences between mean shifts were 0.32 V off, where 0.25 was allowed and predicting no change gives 0.44. That supports a large change's direction, and not its size. The other quantities are unchecked. No measured shift was compared for Lu. No measured shift was compared for Nb.", "limits": "There is no silicon channel, gate metal or fixed charge, and the layer was put at the interface by hand. The potentials have no explicit long-range electrostatics. PET-MAD's energies favour large dipoles more than r²SCAN's do, so it probably exaggerates differences between layers. The slab's free faces can set its gap. The melt's height is fixed by an assumed volume for each oxide, which the added thickness mostly repeats.", "note": "This is one small glass. Its step scatters from glass to glass by 0.6 to 1.2 V, depending on the layer, so only the mean of many is a prediction. A state's shares are as the DFT code divides it among the atoms, and another division would give other shares.", "zero_of_the_shifts": "The blank only adds HfO₂ to HfO₂, which should shift nothing, yet its vacuum step lies 0.26 ± 0.05 V from that of the stack with no layer, for an unknown cause. So the zero of these shifts is unsure by about that much, and those from the blank were mostly more negative than the measured ones.", "threshold_shift_of_all_cells_V": {"mean": 0.104, "standard_error": 0.074, "cells": 128, "mean_from_the_stack_with_no_layer": 0.369}, "r2SCAN": {"vacuum_step_hafnia_less_silica_eV": -1.477, "slab_gap_eV": 3.242, "highest_filled_state_shares": {"O": 0.9, "Si": 0.02, "Hf": 0.0, "Lu": 0.07, "Nb": 0.0}, "lowest_empty_state_shares": {"O": 0.31, "Si": 0.0, "Hf": 0.07, "Lu": 0.0, "Nb": 0.62}, "threshold_shift_V": -0.016, "largest_force_left_eV_per_angstrom": 0.101, "dopants": {"Lu": {"effective_coordination_number": 4.6, "oxygen_bond_angstrom": 2.16, "share_of_its_oxygens_on_Si": 0.48, "share_of_its_oxygens_on_Hf": 0.52}, "Nb": {"effective_coordination_number": 4.7, "oxygen_bond_angstrom": 1.907, "share_of_its_oxygens_on_Si": 0.37, "share_of_its_oxygens_on_Hf": 0.47}}, "Si_O_Si_bridges": 39, "oxygens_on_one_Si": 18, "O_O_bonds": 0}, "HSE06_on_that_structure": {"vacuum_step_hafnia_less_silica_eV": -1.585, "slab_gap_eV": 4.429}, "structure_from_the_learned_potentials": {"cell_angstrom": [10.5, 10.5, 29.0], "elements": "O Si Si O O Si Si O O Si O O Si O O O O O Si O O O O O O O O O Si O O Si O O O Si Si O O O Si O O O Si O O Si O O Si Si Si O Si O O O O Si O O Si Si Si O Si Si O O O O Hf Hf O Hf Hf O O O Hf Hf O O O O O O O O O O Hf O O O Hf Hf Hf O O O O O O Hf O Hf O O O O O O O O O Hf Hf Hf O O O Hf O O O Hf O O Hf Hf Hf O O Hf O O Hf O O Hf O Hf O Lu Nb Nb O O O Nb O O O O Lu O O Lu Lu O O O O Nb O O", "tags": "100010111110100100110000101010101110111100001000010111000110101000100110121112112212122212122221121221112221121211222221211111121211212222111122111111111111111111111111", "positions_angstrom": [[10.171, 0.07, 9.766], [2.773, 7.508, 5.908], [5.548, 6.995, 6.712], [3.584, 1.217, 7.653], [1.191, 2.117, 9.009], [3.217, 6.475, 8.419], [9.497, 5.691, 10.34], [10.498, 2.168, 11.384], [2.625, 0.308, 10.118], [6.32, 2.011, 11.509], [6.245, 2.336, 9.899], [2.497, 7.604, 7.508], [0.291, 1.667, 12.936], [8.548, 8.969, 5.75], [0.393, 4.509, 6.487], [3.52, 8.817, 11.431], [6.854, 7.806, 7.224], [10.115, 5.268, 8.85], [2.762, 1.589, 9.075], [5.799, 7.717, 10.824], [9.142, 8.653, 8.321], [6.147, 5.694, 5.951], [2.276, 0.732, 5.521], [8.913, 0.657, 7.288], [8.178, 4.727, 10.626], [10.33, 0.14, 5.143], [8.856, 2.194, 9.165], [8.212, 4.478, 7.194], [10.279, 1.706, 9.814], [4.796, 1.503, 5.371], [8.924, 7.182, 10.444], [2.027, 4.667, 6.441], [2.988, 6.54, 9.974], [7.864, 9.168, 12.547], [3.708, 2.879, 9.577], [0.05, 9.358, 8.741], [5.228, 3.508, 9.333], [4.837, 1.44, 11.899], [7.509, 1.065, 11.985], [3.952, 6.43, 12.598], [6.69, 4.342, 6.651], [7.545, 0.778, 5.027], [4.416, 7.71, 5.756], [2.776, 3.269, 6.031], [8.19, 0.164, 13.146], [5.593, 3.934, 7.794], [2.401, 5.958, 5.473], [9.656, 5.201, 7.302], [9.346, 6.672, 6.692], [7.143, 7.308, 15.334], [8.824, 0.057, 5.755], [0.493, 9.634, 16.637], [2.135, 9.355, 10.799], [1.197, 8.615, 9.663], [1.202, 10.078, 5.848], [2.55, 5.073, 7.929], [4.798, 6.534, 8.073], [0.204, 5.403, 11.338], [5.525, 4.754, 10.364], [6.364, 1.635, 5.784], [6.538, 3.414, 12.29], [6.475, 1.238, 7.366], [6.796, 4.78, 11.439], [3.366, 1.736, 6.138], [7.773, 1.135, 8.35], [0.888, 9.844, 7.439], [4.66, 7.765, 11.95], [8.456, 7.984, 7.016], [6.737, 3.186, 5.539], [1.212, 0.582, 16.627], [7.341, 10.47, 9.352], [1.851, 8.677, 5.255], [4.788, 3.709, 19.871], [4.534, 2.186, 23.547], [7.643, 0.414, 14.635], [8.262, 3.175, 18.725], [4.339, 8.432, 19.726], [2.783, 1.038, 23.971], [6.8, 9.664, 17.627], [6.137, 10.149, 20.272], [2.781, 10.104, 22.444], [6.286, 10.102, 22.442], [7.763, 5.061, 18.236], [4.534, 3.439, 21.965], [4.299, 9.948, 18.311], [6.286, 8.73, 23.912], [9.784, 8.729, 23.923], [8.045, 8.691, 21.961], [2.665, 9.758, 20.264], [2.782, 6.291, 23.972], [7.959, 0.892, 18.799], [4.534, 0.715, 22.156], [9.781, 4.849, 22.448], [8.033, 5.967, 22.152], [6.285, 1.038, 23.97], [6.063, 1.725, 16.98], [7.984, 9.379, 19.531], [4.533, 7.437, 23.544], [3.025, 5.872, 17.98], [1.026, 8.691, 21.961], [8.036, 3.441, 21.964], [0.892, 8.768, 15.299], [6.439, 2.605, 19.458], [4.166, 1.714, 19.416], [1.033, 0.718, 22.155], [2.78, 4.85, 22.45], [4.532, 5.964, 22.158], [1.081, 3.656, 19.74], [5.513, 8.238, 13.321], [6.285, 3.479, 23.918], [6.26, 4.999, 20.399], [8.036, 0.718, 22.152], [1.907, 1.194, 12.932], [9.836, 9.707, 20.281], [1.032, 3.44, 21.968], [2.779, 8.73, 23.912], [6.284, 6.289, 23.971], [8.036, 2.185, 23.546], [6.284, 4.851, 22.447], [4.472, 3.049, 16.227], [4.535, 8.69, 21.961], [9.406, 9.816, 16.677], [1.376, 4.475, 17.936], [3.436, 5.453, 14.489], [5.069, 4.711, 15.238], [6.53, 7.701, 19.814], [9.6, 4.036, 19.975], [8.035, 7.437, 23.543], [9.98, 6.776, 20.275], [9.779, 3.477, 23.922], [7.996, 0.686, 16.594], [2.473, 0.556, 18.44], [1.03, 7.438, 23.545], [2.865, 4.529, 20.268], [9.78, 6.285, 23.973], [9.784, 10.099, 22.446], [9.783, 1.034, 23.973], [1.031, 5.966, 22.157], [0.788, 8.247, 19.95], [2.864, 6.4, 16.123], [4.661, 7.16, 18.145], [8.043, 6.24, 19.833], [2.783, 3.48, 23.923], [1.033, 2.184, 23.55], [1.169, 1.804, 19.282], [2.226, 5.446, 11.494], [5.757, 0.826, 18.721], [7.263, 7.502, 13.558], [3.025, 2.041, 17.169], [1.146, 9.095, 18.05], [9.35, 7.437, 13.651], [3.536, 2.128, 13.084], [1.586, 6.452, 13.524], [3.213, 3.904, 12.688], [2.579, 7.219, 19.558], [0.177, 2.592, 14.23], [6.632, 7.485, 17.372], [4.386, 4.341, 17.974], [8.506, 7.748, 18.45], [7.538, 8.713, 10.352], [1.013, 2.736, 16.217], [9.804, 0.364, 13.132], [1.153, 9.086, 12.14], [2.671, 3.722, 15.246], [9.085, 2.428, 17.037], [0.584, 7.983, 13.595], [4.445, 1.779, 14.607], [6.928, 5.914, 12.616]]}, "structure_after_r2SCAN": {"cell_angstrom": [10.5, 10.5, 29.0], "elements": "O Si Si O O Si Si O O Si O O Si O O O O O Si O O O O O O O O O Si O O Si O O O Si Si O O O Si O O O Si O O Si O O Si Si Si O Si O O O O Si O O Si Si Si O Si Si O O O O Hf Hf O Hf Hf O O O Hf Hf O O O O O O O O O O Hf O O O Hf Hf Hf O O O O O O Hf O Hf O O O O O O O O O Hf Hf Hf O O O Hf O O O Hf O O Hf Hf Hf O O Hf O O Hf O O Hf O Hf O Lu Nb Nb O O O Nb O O O O Lu O O Lu Lu O O O O Nb O O", "tags": "100010111110100100110000101010101110111100001000010111000110101000100110121112112212122212122221121221112221121211222221211111121211212222111122111111111111111111111111", "positions_angstrom": [[10.173, 0.07, 9.749], [2.773, 7.508, 5.908], [5.548, 6.995, 6.712], [3.584, 1.217, 7.653], [1.19, 2.111, 8.947], [3.217, 6.475, 8.419], [9.46, 5.634, 10.337], [10.524, 2.164, 11.317], [2.616, 0.319, 10.086], [6.407, 1.962, 11.394], [6.291, 2.362, 9.807], [2.497, 7.604, 7.508], [0.337, 1.623, 12.842], [8.548, 8.969, 5.75], [0.393, 4.509, 6.487], [3.559, 8.829, 11.315], [6.854, 7.806, 7.224], [10.115, 5.268, 8.85], [2.754, 1.588, 9.046], [5.837, 7.643, 10.805], [9.142, 8.653, 8.321], [6.147, 5.694, 5.951], [2.276, 0.732, 5.521], [8.913, 0.657, 7.288], [8.124, 4.69, 10.585], [10.33, 0.14, 5.143], [8.86, 2.198, 9.133], [8.212, 4.478, 7.194], [10.281, 1.705, 9.766], [4.796, 1.503, 5.371], [8.917, 7.136, 10.439], [2.027, 4.667, 6.441], [2.963, 6.554, 9.964], [7.79, 9.232, 12.392], [3.706, 2.859, 9.581], [0.05, 9.358, 8.741], [5.22, 3.504, 9.314], [5.006, 1.226, 11.764], [7.727, 1.18, 11.813], [3.911, 6.41, 12.477], [6.69, 4.342, 6.651], [7.545, 0.778, 5.027], [4.416, 7.71, 5.756], [2.776, 3.269, 6.031], [8.232, 0.198, 12.985], [5.593, 3.934, 7.794], [2.401, 5.958, 5.473], [9.656, 5.201, 7.302], [9.346, 6.672, 6.692], [7.2, 7.418, 15.144], [8.824, 0.057, 5.755], [0.409, 9.754, 16.421], [2.15, 9.345, 10.734], [1.197, 8.599, 9.622], [1.202, 10.078, 5.848], [2.55, 5.073, 7.929], [4.798, 6.534, 8.073], [0.144, 5.301, 11.34], [5.477, 4.748, 10.342], [6.364, 1.635, 5.784], [6.47, 3.354, 12.227], [6.475, 1.238, 7.366], [6.747, 4.743, 11.413], [3.366, 1.736, 6.138], [7.773, 1.135, 8.35], [0.888, 9.844, 7.439], [4.638, 7.741, 11.864], [8.456, 7.984, 7.016], [6.737, 3.186, 5.539], [1.169, 0.675, 16.36], [7.32, 10.486, 9.351], [1.851, 8.677, 5.255], [4.693, 3.814, 19.604], [4.442, 2.301, 23.267], [7.598, 0.516, 14.422], [8.18, 3.276, 18.524], [4.265, 8.587, 19.476], [2.69, 1.153, 23.692], [6.704, 9.829, 17.364], [6.035, 10.265, 20.001], [2.688, 10.219, 22.164], [6.194, 10.217, 22.162], [7.681, 5.136, 17.984], [4.441, 3.554, 21.686], [4.217, 10.078, 18.029], [6.193, 8.844, 23.632], [9.691, 8.843, 23.644], [7.952, 8.806, 21.681], [2.588, 9.911, 20.002], [2.689, 6.405, 23.693], [7.863, 1.015, 18.567], [4.441, 0.83, 21.877], [9.689, 4.963, 22.168], [7.941, 6.082, 21.873], [6.192, 1.152, 23.69], [6.0, 1.886, 16.738], [7.902, 9.498, 19.269], [4.441, 7.552, 23.264], [2.934, 6.02, 17.778], [0.933, 8.806, 21.681], [7.943, 3.556, 21.684], [0.778, 8.8, 15.145], [6.346, 2.711, 19.233], [4.07, 1.834, 19.172], [0.94, 0.833, 21.875], [2.688, 4.965, 22.171], [4.44, 6.079, 21.878], [0.984, 3.806, 19.482], [5.434, 8.238, 13.248], [6.192, 3.594, 23.639], [6.165, 5.121, 20.122], [7.943, 0.833, 21.872], [1.927, 1.114, 12.79], [9.745, 9.832, 20.006], [0.94, 3.554, 21.688], [2.687, 8.845, 23.632], [6.191, 6.404, 23.691], [7.943, 2.3, 23.266], [6.191, 4.966, 22.168], [4.407, 3.204, 16.002], [4.442, 8.804, 21.681], [9.329, 9.974, 16.501], [1.275, 4.659, 17.703], [3.398, 5.633, 14.397], [5.051, 4.861, 15.068], [6.437, 7.835, 19.547], [9.51, 4.186, 19.747], [7.942, 7.552, 23.264], [9.885, 6.898, 19.986], [9.687, 3.592, 23.642], [7.932, 0.846, 16.362], [2.391, 0.676, 18.181], [0.938, 7.553, 23.265], [2.773, 4.662, 20.005], [9.688, 6.4, 23.693], [9.691, 10.214, 22.166], [9.691, 1.149, 23.693], [0.938, 6.08, 21.877], [0.691, 8.357, 19.691], [2.856, 6.669, 15.954], [4.575, 7.289, 17.941], [7.947, 6.346, 19.548], [2.691, 3.594, 23.643], [0.94, 2.299, 23.27], [1.067, 1.984, 18.941], [2.178, 5.378, 11.431], [5.671, 0.952, 18.452], [7.219, 7.528, 13.372], [2.966, 2.156, 16.923], [1.065, 9.227, 17.829], [9.302, 7.463, 13.41], [3.59, 2.003, 12.789], [1.54, 6.456, 13.407], [3.196, 3.758, 12.488], [2.491, 7.362, 19.334], [0.213, 2.603, 14.085], [6.512, 7.665, 17.115], [4.288, 4.479, 17.742], [8.387, 7.871, 18.168], [7.534, 8.662, 10.225], [0.975, 2.871, 16.069], [9.853, 0.311, 13.065], [1.182, 9.091, 12.062], [2.605, 3.979, 15.172], [9.022, 2.556, 16.838], [0.534, 7.987, 13.46], [4.342, 1.89, 14.409], [6.871, 5.852, 12.601]]}, "run_times": ["melt and quench of 2 cells with the learned potential PET-MAD, 64 runs (168 atoms): 2,389 to 7,216 s each on 4 vCPUs (AMD EPYC, Intel Xeon).", "r²SCAN relaxation, 128 runs (168 atoms): 129 to 948 s each on 16 vCPUs (AMD EPYC, Intel Xeon).", "HSE06 single point, 4 runs (168 atoms): 418 to 875 s each on 16 vCPUs (AMD EPYC, Intel Xeon)."]}